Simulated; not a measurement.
{"formula": "CdInAsS", "space_group": "R3m", "property": "pair of antisites", "of": {"defect": "Cd and In on each other's sites", "charge": 0}, "method": {"name": "r²SCAN+rVV10 supercell, relaxed in a fixed cell", "program": "dft", "known_error": "It wasn't checked against measurement; in our tests larger cells changed it by up to 0.52 eV, and may change it by more where the two atoms aren't neighbours or leave their sites."}, "notes": ["Two nearby atoms of unlike elements, from among As, Cd and In, were exchanged in a supercell of 64 atoms that repeats every 11.9 Å, and all atoms were relaxed in the fixed cell.", "Only the neutral defect was calculated, though in a crystal with a gap a charged one may cost less."], "caution": "The crystal's structure or ground state is in some doubt; see the notes after the results.", "values": {"energy_to_exchange_two_nearby_atoms_eV": 0.66}, "structure": {"cell": {"a": 4.232, "c": 20.628}, "sites": [["Cd", "3a", 0, 0, 0], ["In", "3a", 0, 0, 0.4981], ["As", "3a", 0, 0, 0.8733], ["S", "3a", 0, 0, 0.3753]], "relaxed_in": "r²SCAN+rVV10", "starting_structure": "a calculated one, made by putting other elements into a structure from the Materials Project or the Crystallography Open Database and relaxing it with the learned potential PET-OMat"}, "ground_state": {"method": "r²SCAN+rVV10", "program": "dft", "energy_above_hull_meV_per_atom": 20, "magnetic_order": "none"}, "notes_on_the_results": {"notes": ["The cheapest pair is Cd–In (4.25 Å), whose exchange takes 0.66 eV.", "The mean distance to the atoms that were nearest to each site goes from 2.60 to 2.56 Å with In on Cd's site (1 As and 3 S) and from 2.58 to 2.58 Å with Cd on In's site (3 As and 1 S).", "The crystal's gap in r²SCAN+rVV10 is 0.53 eV, and the swap leaves no level deep in it, and no free electrons or holes.", "A learned potential (PET-OMat) gave DFT its first guesses, and found no other low minimum by pushing the atoms around this pair, leaving aside any in which it goes back. Also relaxed: Cd–In (4.19 Å), 0.01 eV higher. Further pairs were relaxed only with that potential, which puts As–In (2.59 Å) and As–Cd (2.61 Å) higher, though it can misrank them.", "The remaining notes are on the crystal's structure and ground state.", "At its size, the gap in r²SCAN+rVV10 is typically 20 to 40% too narrow, by our tests, and can be under half the real one."]}, "run_times": {"this_property": ["The learned potential PET-OMat, relaxations of a supercell with an antisite pair (64 atoms, 4 defect positions): 37 s on 16 vCPUs (AMD EPYC).", "r²SCAN+rVV10 relaxation in a fixed cell, 3 runs (64 atoms, 2×2×2 k-mesh): from 44 s (4 steps) to 69 s (5 steps) on 16 vCPUs (Intel Xeon), summing to 3.0 min.", "r²SCAN+rVV10 single point, 6 runs: from 6 s (4 atoms, 128 k-points) to 5.0 min (64 atoms, 2×2×2 k-mesh, spin-polarised) on 4 vCPUs (Intel Xeon 6975P-C), summing to 15 min.", "r²SCAN+rVV10 single point (64 atoms, 32 k-points): 6 s on one H100 GPU.", "r²SCAN+rVV10 single point (64 atoms, 32 k-points): 3.0 min on 16 vCPUs (Intel Xeon).", "Together these used 2.8 vCPU-hours and 6 s of an H100.", "Its runs, timed or not, include those on the perfect crystal."]}}